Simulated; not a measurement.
{"formula": "FePtAs6", "space_group": "C2/m", "property": "electric field gradients and quadrupole couplings", "method": {"name": "r²SCAN", "program": "dft", "known_error": "In our tests on 74 crystals, 83 quadrupole couplings of various elements lay typically 10% from the measured ones, and within 25% four times in five, though small ones can be far off."}, "notes": ["The gradients are for atoms at rest. Vzz is the tensor's principal value of largest size. A coupling is the size of eQVzz/h, for the isotope's tabulated quadrupole moment Q (Stone, IAEA, INDC(NDS)-0833, 2021). A site's number counts its element's sites in the structure's order.", "Spin–orbit coupling is left out, which can move the gradients at and beside Pt. In our tests it moved some heavy elements' by next to nothing, and Bi's in Bi₂Se₃ by over half.", "The remaining notes are on the crystal's structure and ground state.", "The ground state's two gaps alone don't show whether spin–orbit coupling has inverted the bands."], "caution": "Some of these results are doubtful; see the notes after them.", "structure": {"cell": {"a": 11.845, "b": 8.39, "c": 8.408, "beta": 134.77}, "sites": [["Fe", "4e", 0.25, 0.25, 0], ["Pt", "4f", 0.25, 0.25, 0.5], ["As", "4i", 0.1434, 0, 0.2853], ["As", "4i", 0.1662, 0, 0.0143], ["As", "8j", 0.0113, 0.3525, 0.8572], ["As", "8j", 0.1469, 0.1547, 0.6587]], "relaxed_in": "r²SCAN", "starting_structure": "a guess, made by putting other elements into another crystal's structure, and relaxing or resizing it with learned potentials"}, "values": {"sites": {"Fe": {"Vzz_1e21_V_per_m2": -1.44, "asymmetry": 0.79}, "Pt": {"Vzz_1e21_V_per_m2": null}, "As1": {"Vzz_1e21_V_per_m2": -5.49, "asymmetry": 0.86, "Vzz_axis": "along b", "isotope": "75As", "quadrupole_coupling_size_MHz": 41.3, "highest_NQR_line_MHz": 23.0}, "As2": {"Vzz_1e21_V_per_m2": -21.9, "asymmetry": 0.47, "Vzz_axis": "along b", "isotope": "75As", "quadrupole_coupling_size_MHz": 165, "highest_NQR_line_MHz": 85.5}, "As3": {"Vzz_1e21_V_per_m2": -14.6, "asymmetry": 0.43, "Vzz_axis": "towards a neighbouring Fe", "isotope": "75As", "quadrupole_coupling_size_MHz": 110, "highest_NQR_line_MHz": 56.5}, "As4": {"Vzz_1e21_V_per_m2": -14.2, "asymmetry": 0.51, "Vzz_axis": "at 13° to its shortest bond (to Fe)", "isotope": "75As", "quadrupole_coupling_size_MHz": 106, "highest_NQR_line_MHz": 55.4}}}, "ground_state": {"method": "r²SCAN", "program": "dft", "energy_above_hull_meV_per_atom": 0, "magnetic_order": "none"}, "notes_on_the_results": {"notes": ["In 10²¹ V/m², Vzz comes out as −3.6 (asymmetry 0.99) at Pt. That isn't given as a value, since it's what is left of large parts that cancel, on which our codes have disagreed.", "By Löwdin's projections, As2's p orbital along the axis of Vzz holds 1.32 electrons, and the two across it 1.02 each on average; As3's p orbital along the axis of Vzz holds 1.25 electrons, and the two across it 1.06 each on average; As4's p orbital along the axis of Vzz holds 1.25 electrons, and the two across it 1.06 each on average. These counts move charge from anions to cations, so they compare only between sites with like neighbours, and to about 0.03 electron. In our tests such counts followed large changes of a gradient, but not always those of about 10%.", "Where the asymmetry is near 1, Vzz's sign and axis say little.", "The remaining notes are on the crystal's structure and ground state.", "In r²SCAN, a gap as narrow as this crystal's is often half the real one, or less."]}, "run_times": {"this_property": ["r²SCAN single point with electric field gradients (16 atoms, 5×5×5 k-mesh): 24 s on 16 vCPUs (Intel Xeon).", "r²SCAN single point (16 atoms, 5×5×5 k-mesh): 14 s on 16 vCPUs (AMD EPYC).", "Together these used 10 vCPU-minutes."]}}